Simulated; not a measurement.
{"formula": "GdRhIn2", "space_group": "Cmcm", "property": "surface energy and work function", "of": {"face": "(0 0 1)", "termination": "In, with GdRh at 1.55 Å beneath it as cut"}, "method": {"name": "r²SCAN on a slab", "program": "dft", "known_error": "In our r²SCAN tests on four faces of Fe and Ni, work functions were 0.25 to 1.0 eV too low, and Fe's mean surface energy matched measurement; other magnets' are untested."}, "notes": ["The slab was started in the crystal's magnetic order, and no other was tried at the face.", "The surface stress is rough: in our test on one face of a metal, it went from 0.8 to 1.9 N/m with the mesh and the thickness.", "The moments are sizes, for each element's outermost atoms, however deep those lie. Each is within a sphere whose radius is about 0.4 of its atom's shortest bond, so a change in that bond at the face changes the value by that alone.", "The slab is bare and stoichiometric. A learned potential (PET-OMat, with Tb for Gd) chose its cut and starting positions, from which r²SCAN relaxed it. A reconstruction may have been missed, and no other thickness was tried.", "The remaining notes are on the crystal's structure and ground state.", "r²SCAN can choose the wrong magnetic order in a metal."], "values": {"surface_energy_J_per_m2": 1.23, "work_function_eV": 4.05, "tensile_surface_stress_averaged_over_directions_N_per_m": 2.0, "outer_atoms_move_out_from_slab_middle_A": {"In": -0.05}, "moment_within_spheres_of_topmost_atoms_μB": {"Gd": 7.08}, "their_moment_within_spheres_in_the_crystal_μB": {"Gd": 7.1}}, "structure": {"cell": {"a": 4.412, "b": 10.176, "c": 7.794}, "sites": [["Gd", "4c", 0, 0.0671, 0.25], ["Rh", "4c", 0, 0.7874, 0.25], ["In", "8f", 0, 0.355, 0.0507]], "relaxed_in": "r²SCAN", "starting_structure": "a calculated one from the Materials Project", "slab": {"atoms": 16, "thickness_A": 15.6, "surface_cell": {"a": 4.41, "b": 5.55, "gamma": 66.6}}}, "ground_state": {"method": "r²SCAN", "program": "dft", "energy_above_hull_meV_per_atom": 0, "magnetic_order": "ferromagnetic"}, "notes_on_the_results": {"notes": ["The cut breaks 17.8 Gd–In (3.31 Å), 13.4 In–In (3.06 to 3.17 Å) and 8.9 Rh–In (2.76 Å) bonds per nm², for the two new faces together."]}, "run_times": {"this_property": ["The learned potential PET-OMat, first guess at the structure, which DFT may not use (8 atoms): 9 s on 4 vCPUs (AMD EPYC).", "The learned potential PET-OMat, screening and relaxations of candidate slabs, 3 runs (at most 96 atoms): from 28 s (1 face) to 2.7 min (14 faces) on 16 vCPUs (AMD EPYC), summing to 3.7 min.", "r²SCAN relaxation in a fixed cell, 3 runs (spin-polarised, cell with vacuum): from 53 s (16 atoms, 81 k-points, 4 steps) to 96 s (40 atoms, 20 k-points, 5 steps) on 16 vCPUs (AMD EPYC), summing to 3.7 min.", "r²SCAN single point, 6 runs (spin-polarised): from 27 s (8 atoms, 1,183 k-points) to 2.0 min (40 atoms, 42 k-points, cell with vacuum) on 16 vCPUs (AMD EPYC), summing to 5.7 min.", "Together these used 3.5 vCPU-hours.", "These runs were for 3 cuts of its faces together."]}}